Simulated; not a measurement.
{"formula": "NH4Ga(NH3)F4", "space_group": "C2/m", "property": "band gap", "method": {"name": "HSE06, without phonons or spin–orbit coupling, but for the values that name the coupling", "program": "dft"}, "notes": ["Coordinates of k are in the reciprocal axes of the conventional cell."], "values": {"band_gap_eV": 7.33, "gap_type": "indirect", "valence_top_at": "zone-boundary point k = (0.5, 0.5, 0)", "conduction_bottom_at": "Γ", "least_direct_gap_eV": 7.47, "least_direct_gap_at": "Γ", "band_gap_with_spin_orbit_eV": 7.33}, "structure": {"cell": {"a": 10.139, "b": 6.488, "c": 7.386, "beta": 115.85}, "sites": [["Ga", "2a", 0, 0, 0], ["Ga", "2c", 0, 0, 0.5], ["N", "4i", 0.2115, 0, 0.0472], ["N", "4i", 0.376, 0, 0.6507], ["H", "4i", 0.2214, 0, 0.916], ["H", "4i", 0.4045, 0, 0.5351], ["H", "4i", 0.4636, 0, 0.7898], ["H", "8j", 0.1868, 0.3731, 0.3589], ["H", "8j", 0.2353, 0.3741, 0.8701], ["F", "4g", 0, 0.2862, 0], ["F", "4i", 0.0777, 0, 0.3018], ["F", "8j", 0.1355, 0.2061, 0.6455]], "relaxed_in": "r²SCAN+rVV10", "starting_structure": "a calculated one from the Materials Project"}, "ground_state": {"method": "r²SCAN+rVV10", "program": "dft", "energy_above_hull_meV_per_atom": 4, "band_gap_eV": 6.01, "magnetic_order": "none"}, "notes_on_the_results": {"notes": ["Spin–orbit coupling doesn't change the gap in r²SCAN on this structure, and so is taken not to change HSE06's."], "on_the_method": {"known_error": "In our tests on 19 halides to which it gave over 6 eV, HSE06 was 2 eV narrower than the measured gap on average."}}, "run_times": {"this_property": ["HSE06 single point with band energies (28 atoms, 3×3×3 k-mesh, bands at 4 k-points): 17 s on 16 vCPUs (AMD EPYC).", "r²SCAN single point (28 atoms, 45 k-points): 9 s on 4 vCPUs (AMD EPYC).", "r²SCAN single point (28 atoms, 180 k-points): 9 s on 16 vCPUs (AMD EPYC).", "r²SCAN single point with band energies, 2 runs (28 atoms, 45 k-points): 6 s (bands at 27 k-points) and 9 s (bands at 106 k-points) on 16 vCPUs (AMD EPYC).", "r²SCAN single point with band energies (28 atoms, 45 k-points, bands at 15 k-points): 12 s on 4 vCPUs (AMD EPYC).", "r²SCAN+SOC single point with band energies (28 atoms, 45 k-points, with a search for the band edges over many further k-points): 15 s on 16 vCPUs (AMD EPYC).", "Together these used 16 vCPU-minutes.", "Of these, the runs added for a study of the band edges with spin–orbit coupling (methods run: r²SCAN, r²SCAN+SOC) used 12 vCPU-minutes.", "A calculation may also rest on runs that weren't added for it."]}}